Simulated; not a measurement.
{"material": "amorphous AlN", "defect": "Si in place of Al", "method": "These results are calculated by density functional theory, in the hybrid HSE06 unless a key names another functional. The film is modelled by 6 periodic cells, with no surface, which were chosen from 12 for a low energy and a wide gap. First the learned potential PET-MAD-S 1.6 quenched them from the melt at about 100 K/ps, with springs to keep hot anions from pairing. r²SCAN then aged each by keeping whichever of over 100 local disturbances lowered it, and r²SCAN+rVV10 relaxed it to zero stress. Plain r²SCAN then relaxed its atoms once more. Each site is a random Al atom of a cell. The film only relaxes about the defect, and isn't melted or annealed with it, so an impurity that was there during growth may be bonded otherwise. Our plane-wave PAW DFT code relaxed each charge at fixed volume and spin, first in r²SCAN (500 eV) from distorted starts and from the neighbouring charges' structures, and then in HSE06 (450 eV) from the best of those, at the k-point (¼, ¼, ¼), with Γ too for the band edges. Spin–orbit coupling and zero-point motion are left out. Charged cells have Kumagai and Oba's correction, and vertical levels that of Gake et al., both in our own code, with the film's dielectric constants from perturbation theory in r²SCAN, at Γ in one to three of its cells. A carrier that is trapped away from the defect gets a point charge of its own, even in a neutral cell. With a distant carrier the correction is rough, and can be off by more than the error stated below.", "known_error": "In our tests, mostly on vacancies, H and main-group guests in oxides and nitrides, a site's thermodynamic level in HSE06 moved by 0.05 eV in VASP at the same structures (root mean square), by 0.2 in a cell four times as large, and by 0.2 with 60% more starts, which moved a mean of six sites by 0.1. Most hardly moved, and a few by 1 eV or more. Those starts moved HSE06's vertical levels by 0.4 eV, and formation energies in both HSE06 and r²SCAN by 0.2, apart from two sites in Si₃N₄. Where we compared them, HSE06's gaps of such cells lay from about 1.5 eV under measured ones (SiO₂ and AlN) to about 1 over (Nb₂O₅), so whether a level near an edge is in a real film's gap isn't settled.", "check_against_measurements": "We found no measured level of an identified defect in an amorphous nitride. In HSE06, eleven vertical levels in amorphous oxides were 0.9 eV from measured absorption, photoemission and detrapping energies (root mean square), which misses our bar of 0.6, though an absorption also has the attraction that these leave out. The error in a change was 1.2 eV, against 2.1 for predicting none. HSE06's thermodynamic levels in two silicate glasses failed against redox potentials in melts: under 80% of pairs were in order, and changes were worse than predicting none. A melt compensates each charge and these cells don't, and the errors follow the defect's charge, by about 1 eV for each unit.", "definitions": "A level is the Fermi level at which two relaxed charges are equal in energy, whatever barrier lies between them. A vertical level keeps the atoms of its first charge, and has no attraction between electron and hole. Each method's edges are its own highest filled and lowest empty levels of the same cell with nothing added. They can be tail states, and they and the film's own traps can lie on the miscoordinated atoms that a fast quench leaves. U is the level at which a charge gains an electron less that at which it loses one. It is given only at sites where every carrier is on or beside the defect, and the spin on the Si changes in both steps with no bond between anions made or broken, so its mean needn't be the difference of the mean levels. A carrier counts as spread if under about half of it lies in a sphere of 15 atoms' volume. So small a cell can't hold a shallow, hydrogen-like state. A state with no unpaired electron is spin-restricted. Each method has its own state of each charge, which is the lowest that it found, except that one with a spread carrier has to be 0.7 eV lower to count, and one with a carrier trapped elsewhere 0.5 eV. Charges that weren't tried can be lower, as the film itself can trap further carriers. A bond is any contact within 0.45 Å of the covalent radii's sum that no third atom bridges at over 80°. But two cations, or two anions, that have two N or O neighbours in common count as bonded only if they share a filled orbital near the gap. Formation energies have the Fermi level at the method's own valence edge, and exchange atoms with Si and fcc Al. They leave out what the glass itself gained, where undoing the defect shows a gain. If the Si held all the change, its formal valence would be the charge plus 3. An atom's spin or share is that in its Voronoi cell. Where a state lists contacts between the film's cations, two that have an N or O neighbour in common appear only if they share a filled orbital near the gap. A real bond can be missing from that list.", "charges_tried": ["+1", "0", "−1"], "site": "2 of 6", "place_angstrom": [5.25, 5.43, 2.08], "bonds_of_the_Al_that_was_there_in_r2scan": "N at 1.85, N at 1.89, N at 1.90, N at 1.92 Å", "the_host_cells_atoms_by_number_of_bonds_in_r2scan": {"Al": {"4": 53, "5": 1}, "N": {"3": 3, "4": 47, "5": 4}}, "structure_before_relaxing_made_from_the_r2scan_host": {"lattice_angstrom": [[10.742, 0.172, 0.075], [0.171, 10.471, 0.019], [0.075, 0.019, 10.5]], "positions_angstrom": {"Al1": [9.69, 9.72, 7.01], "Al2": [7.96, 9.55, 8.85], "Al3": [1.44, 8.72, 1.85], "Al4": [10.16, 3.33, 4.6], "Al5": [1.28, 1.57, 2.38], "Al6": [2.78, 4.2, 3.59], "Al7": [6.83, 9.28, 5.99], "Al8": [10.4, 0.65, 5.07], "Al9": [3.72, 4.51, 6.25], "Al10": [6.94, 7.58, 0.32], "Al11": [4.84, 2.05, 5.24], "Al12": [8.0, 5.12, 9.97], "Al13": [9.15, 7.67, 5.15], "Al14": [3.3, 7.26, 6.69], "Al15": [6.4, 3.87, 7.47], "Al16": [8.23, 5.8, 2.76], "Al17": [6.17, 9.57, 2.76], "Al18": [10.28, 2.61, 10.4], "Al19": [5.05, 0.64, 0.09], "Al20": [1.23, 2.84, 7.43], "Al21": [0.98, 8.17, 5.29], "Al22": [10.29, 7.04, 7.98], "Al23": [7.89, 0.33, 0.85], "Al24": [9.66, 4.16, 7.92], "Al25": [7.35, 6.65, 7.87], "Al26": [6.03, 6.6, 5.17], "Al27": [0.75, 3.98, 2.06], "Al28": [9.0, 8.18, 1.91], "Al29": [2.38, 1.64, 5.2], "Al30": [8.74, 3.0, 1.98], "Al31": [2.7, 0.1, 10.37], "Al32": [10.61, 9.78, 9.91], "Al33": [7.98, 2.14, 9.49], "Al34": [5.94, 2.25, 2.35], "Al35": [1.61, 10.34, 7.5], "Al36": [3.67, 3.27, 0.72], "Al37": [10.5, 6.81, 0.25], "Al38": [5.08, 8.67, 8.66], "Al39": [6.81, 4.18, 4.36], "Al40": [0.39, 6.34, 3.15], "Al41": [6.09, 0.75, 7.74], "Al42": [3.8, 10.45, 2.84], "Al43": [4.26, 8.19, 0.99], "Al44": [1.86, 4.78, 9.13], "Al45": [0.87, 5.23, 5.67], "Al46": [8.82, 1.64, 6.78], "Al47": [7.56, 1.15, 4.05], "Al48": [3.49, 7.35, 3.75], "Al49": [4.03, 9.53, 5.79], "Al50": [2.53, 5.95, 1.22], "Al51": [3.65, 2.29, 8.17], "Al52": [4.74, 5.85, 9.6], "Al53": [2.29, 7.85, 9.4], "N54": [0.79, 4.61, 3.87], "N55": [3.53, 5.72, 2.81], "N56": [0.39, 3.41, 9.02], "N57": [9.34, 7.14, 3.39], "N58": [7.48, 7.48, 6.11], "N59": [5.32, 9.75, 7.14], "N60": [4.55, 7.74, 5.32], "N61": [1.57, 7.81, 3.53], "N62": [0.93, 6.51, 9.1], "N63": [2.83, 3.93, 7.79], "N64": [2.39, 3.09, 2.1], "N65": [3.68, 1.76, 9.99], "N66": [10.7, 3.88, 6.39], "N67": [8.13, 2.98, 7.82], "N68": [7.93, 10.48, 7.16], "N69": [1.64, 9.71, 9.27], "N70": [3.88, 7.24, 8.48], "N71": [10.51, 8.65, 0.97], "N72": [5.34, 3.69, 1.46], "N73": [2.52, 7.71, 0.72], "N74": [2.37, 1.4, 7.1], "N75": [3.26, 4.91, 10.36], "N76": [5.11, 0.66, 1.93], "N77": [10.51, 0.79, 7.04], "N78": [9.68, 8.77, 8.57], "N79": [5.3, 2.29, 7.2], "N80": [2.29, 8.91, 6.43], "N81": [6.5, 5.85, 3.45], "N82": [7.02, 9.94, 4.32], "N83": [5.84, 4.86, 5.97], "N84": [10.11, 9.33, 5.25], "N85": [6.37, 5.2, 8.84], "N86": [0.86, 1.57, 4.19], "N87": [4.47, 8.69, 2.73], "N88": [8.46, 3.47, 0.13], "N89": [6.22, 2.47, 4.19], "N90": [2.58, 5.88, 5.79], "N91": [8.96, 5.8, 8.41], "N92": [6.87, 8.1, 9.02], "N93": [9.37, 0.86, 10.11], "N94": [3.4, 3.2, 4.99], "N95": [10.62, 6.93, 6.13], "N96": [10.56, 2.64, 1.69], "N97": [3.75, 0.51, 4.64], "N98": [8.46, 6.46, 0.81], "N99": [8.97, 1.82, 4.99], "N100": [5.36, 6.72, 0.66], "N101": [0.66, 5.66, 1.41], "N102": [6.74, 0.72, 9.64], "N103": [7.73, 1.5, 2.19], "N104": [7.48, 9.09, 1.38], "N105": [2.2, 10.48, 1.74], "N106": [8.65, 4.13, 3.47], "N107": [4.48, 9.54, 10.19], "Si108": [5.25, 5.43, 2.08]}}, "gap_in_hse06_ev": 3.49, "gap_in_r2scan_ev": 2.74, "levels": [{"charges": "+1/0", "above_valence_edge_in_hse06_ev": 2.88, "below_conduction_edge_in_hse06_ev": 0.6, "above_valence_edge_in_r2scan_ev": 2.21, "notes_on_hse06": ["Here a carrier lies mainly on the film's atoms beyond the defect's first neighbours at charge 0, in a trap that the film has anyway or that the defect made."]}, {"charges": "0/−1", "above_valence_edge_in_hse06_ev": 2.82, "below_conduction_edge_in_hse06_ev": 0.67, "above_valence_edge_in_r2scan_ev": 2.3, "notes_on_hse06": ["Here a carrier lies mainly on the film's atoms beyond the defect's first neighbours at charge 0 and −1, in a trap that the film has anyway or that the defect made."]}, {"charges": "+1/−1", "above_valence_edge_in_hse06_ev": 2.85, "below_conduction_edge_in_hse06_ev": 0.64, "above_valence_edge_in_r2scan_ev": 2.26, "notes_on_hse06": ["Here a carrier lies mainly on the film's atoms beyond the defect's first neighbours at charge −1, in a trap that the film has anyway or that the defect made."]}], "states_in_hse06": [{"charge": "+1", "unpaired_electrons": 0, "lowest_of_the_charges_tried_at_fermi_levels": "below 2.85 eV", "formation_energy_in_r2scan_ev": -1.17, "correction_included_in_hse06_ev": 0.21, "bonds_of_the_added_Si": "N at 1.73, N at 1.77, N at 1.77, N at 1.81 Å", "unpaired_electrons_tried_in_either_method": [0], "starts": {"HSE06": 1, "r²SCAN": 8}, "largest_force_ev_per_angstrom": 0.012, "relaxed_positions_of_atoms_that_moved_over_0.15_angstrom": {"N72": [5.3, 3.8, 1.55]}}, {"charge": "0", "unpaired_electrons": 1, "carriers": "some trapped elsewhere in the film", "formation_energy_in_r2scan_ev": 1.04, "bonds_of_the_added_Si": "N at 1.73, N at 1.77, N at 1.78, N at 1.81 Å", "atoms_with_most_spin": [{"atom": "Al28", "spin": 0.34, "from_the_added_atom_angstrom": 5.1, "bonds": "N at 1.85, N at 1.88, N at 1.92 Å"}, {"atom": "Al23", "spin": 0.22, "from_the_added_atom_angstrom": 6.1, "bonds": "N at 1.78, N at 1.91, N at 1.92 Å"}], "other_minima": [{"uncorrected_energy_over_this_in_hse06_ev": 0.23, "unpaired_electrons": 1}], "unpaired_electrons_tried_in_either_method": [1], "starts": {"HSE06": 2, "r²SCAN": 15}, "largest_force_ev_per_angstrom": 0.027, "relaxed_positions_of_atoms_that_moved_over_0.15_angstrom": {"Al23": [8.28, 0.28, 1.15], "Al28": [9.17, 8.63, 2.3], "N72": [5.29, 3.82, 1.54], "N98": [8.44, 6.31, 0.75]}}, {"charge": "−1", "unpaired_electrons": 0, "carriers": "some trapped elsewhere in the film", "lowest_of_the_charges_tried_at_fermi_levels": "above 2.85 eV", "formation_energy_in_r2scan_ev": 3.34, "correction_included_in_hse06_ev": 0.28, "bonds_of_the_added_Si": "N at 1.73, N at 1.78, N at 1.78, N at 1.80 Å", "shortest_new_or_shortened_unbridged_contacts_between_the_films_cations": ["Al23–Al28 at 2.35 Å"], "trapped_pairs": [{"what": "a pair of electrons", "mainly_on": [{"atom": "Al28", "share": 0.25, "from_the_added_atom_angstrom": 5.2, "bonds": "N at 1.88, N at 1.93, N at 1.99, Al at 2.35 Å"}, {"atom": "Al23", "share": 0.22, "from_the_added_atom_angstrom": 6.1, "bonds": "N at 1.79, N at 1.95, N at 2.05, Al at 2.35 Å"}]}], "other_minima": [{"uncorrected_energy_over_this_in_hse06_ev": 0.84, "unpaired_electrons": 2}], "unpaired_electrons_tried_in_either_method": [0, 2], "starts": {"HSE06": 2, "r²SCAN": 35}, "largest_force_ev_per_angstrom": 0.015, "relaxed_positions_of_atoms_that_moved_over_0.15_angstrom": {"Al8": [10.32, 0.59, 4.94], "Al10": [7.08, 7.58, 0.41], "Al23": [8.53, 0.33, 1.37], "Al28": [9.27, 8.75, 2.39], "Al37": [10.37, 6.8, 0.34], "N72": [5.28, 3.83, 1.54], "N98": [8.44, 6.29, 0.75], "N102": [6.66, 0.72, 9.47], "N103": [7.66, 1.67, 2.18]}}]}